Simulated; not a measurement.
{"material": "amorphous SiO₂/largely crystalline HfO₂ with an oxide layer of 50% C and 50% Gd", "family": "dipole layers between amorphous silica and largely crystalline hafnia", "design": {"dopant": "Gd", "codopant": "C", "share": 50}, "added_cations_1e14_per_cm2": {"C": 3.63, "Gd": 3.63}, "method": "Learned potentials made this structure. NEP89 quenched the two films, and PET-MAD relaxed them, and then, with every mass set to 25 u, melted the middle of the stack at 5000 K, held it at 3200 K for 4.5 ps, cooled it to 1400 K in 9 ps and then to 100 K, and relaxed it. r²SCAN in VASP at 420 eV (PAW, Γ point, dipole correction) then relaxed it for up to 12 steps, towards 0.12 eV/Å. Atoms tagged 0 stayed where the potentials put them, and those tagged 2 moved as one body. A threshold shift is the vacuum step of a blank, which is the same stack with a layer of HfO₂, less this stack's. The learned potential is poor for open 4f shells, so it melted Y in place of Gd, and only the DFT relaxation tells the two apart. There Gd is trivalent, with its 4f electrons held in the core, so their levels are left out of the gap. In trials with C alone, no chain of bonds joined the silica to the hafnia in 12 of 16 cells. The shift of such a cell is that of two separate faces with the oxide between them, and not of a bonded gate stack. About half of the carbon was free CO₂. Our DFT code has no PAW file of Eu, Gd or Yb with 4f in the core, so VASP calculated these cells. The undoped ones are our DFT code's.", "check_against_measurements": "This method missed its check: for six elements, differences between mean shifts were 0.32 V off, where 0.25 was allowed and predicting no change gives 0.44. That supports a large change's direction, and not its size. The other quantities are unchecked. No measured shift was compared for C. Measured with Gd alone, in other stacks: about −0.35 V from a cap of unknown dose, though +0.11 V without the gate's silicon overlayer (Caraveo-Frescas et al., Applied Physics Letters, 2012).", "limits": "There is no silicon channel, gate metal or fixed charge, and the layer was put at the interface by hand. The potentials have no explicit long-range electrostatics. PET-MAD's energies favour large dipoles more than r²SCAN's do, so it probably exaggerates differences between layers. The slab's free faces can set its gap. The melt's height is fixed by an assumed volume for each oxide, which the added thickness mostly repeats.", "note": "This is one small glass. Its step scatters from glass to glass by 0.6 to 1.2 V, depending on the layer, so only the mean of many is a prediction. A state's shares are of its weight inside VASP's PAW spheres, and another division would give other shares.", "zero_of_the_shifts": "The blank only adds HfO₂ to HfO₂, which should shift nothing, yet its vacuum step lies 0.26 ± 0.05 V from that of the stack with no layer, for an unknown cause. So the zero of these shifts is unsure by about that much, and those from the blank were mostly more negative than the measured ones.", "threshold_shift_of_all_cells_V": {"mean": -0.53, "standard_error": 0.09, "cells": 125, "mean_from_the_stack_with_no_layer": -0.276}, "r2SCAN": {"vacuum_step_hafnia_less_silica_eV": -1.98, "slab_gap_eV": 3.655, "highest_filled_state_shares": {"Si": 0.01, "O": 0.95, "Hf": 0.01, "Gd": 0.03, "C": 0.0}, "lowest_empty_state_shares": {"Si": 0.0, "O": 0.13, "Hf": 0.87, "Gd": 0.0, "C": 0.0}, "threshold_shift_V": 0.354, "largest_force_left_eV_per_angstrom": 1.839, "dopants": {"C": {"effective_coordination_number": 2.68, "oxygen_bond_angstrom": 1.259, "share_of_its_oxygens_on_Si": 0.09, "share_of_its_oxygens_on_Hf": 0.55}, "Gd": {"effective_coordination_number": 5.69, "oxygen_bond_angstrom": 2.329, "share_of_its_oxygens_on_Si": 0.35, "share_of_its_oxygens_on_Hf": 0.5}}, "Si_O_Si_bridges": 44, "oxygens_on_one_Si": 8, "O_O_bonds": 0}, "structure_from_the_learned_potentials": {"cell_angstrom": [10.5, 10.5, 30.0], "elements": "Si Si O O Si O O Si O Si Si Si O O O O Si Si O O O O Si O O O O O Si O Si O O O O O Si O Si O Si O O O O O O O O O Si O Si Si Si Si O Si O O O O O Si Si O O O O O O Si O O O O O O Hf O O O O O Hf O O Hf O Hf O O Hf O O O Hf Hf O Hf Hf O O Hf O O O O Hf Hf O Hf Hf Hf O O O O Hf O O O O O O O Hf O Hf Hf O O Hf O O O O Hf Hf Hf O Hf O O O O Gd O O O O Gd Gd O O O C O Gd O O C O C O C", "tags": "1001111011100101110100101010010110101001110001111110100011100001001110101122122121122222211111211212222112122221212111122211111121222121212111221111111111111111111111", "positions_angstrom": [[8.53, 2.514, 11.446], [10.06, 7.42, 6.396], [2.42, 7.739, 7.535], [3.688, 8.094, 9.855], [10.34, 5.635, 13.573], [0.778, 3.3, 9.723], [6.247, 5.166, 10.474], [6.4, 3.985, 6.943], [7.758, 1.284, 10.762], [1.026, 2.401, 11.071], [7.718, 2.638, 14.393], [7.18, 6.887, 6.09], [9.618, 8.591, 7.448], [5.796, 10.193, 10.885], [2.889, 2.609, 8.459], [0.777, 9.331, 9.773], [1.574, 4.068, 13.542], [7.595, 4.835, 9.668], [6.654, 5.325, 6.0], [1.471, 5.668, 13.178], [2.307, 5.9, 5.739], [6.117, 7.909, 5.359], [4.858, 4.854, 11.275], [0.992, 3.598, 6.933], [4.032, 4.081, 10.124], [8.722, 7.001, 5.53], [2.027, 8.131, 11.819], [6.251, 1.048, 8.507], [8.091, 9.01, 7.813], [5.014, 3.974, 12.586], [3.432, 8.661, 8.385], [1.827, 1.035, 10.672], [9.424, 5.608, 12.23], [0.709, 1.144, 8.38], [8.47, 3.714, 10.406], [4.889, 4.062, 7.512], [9.552, 6.558, 10.925], [2.571, 5.163, 8.213], [4.986, 8.916, 5.984], [9.761, 8.098, 11.555], [1.567, 0.152, 9.322], [6.307, 1.953, 14.782], [0.806, 8.001, 5.492], [0.138, 6.085, 7.157], [6.625, 2.439, 6.362], [6.33, 9.897, 13.645], [10.067, 2.078, 11.713], [10.043, 4.533, 20.435], [10.491, 4.04, 14.03], [8.471, 6.202, 9.796], [3.569, 7.728, 11.432], [2.778, 10.134, 8.378], [0.747, 8.14, 10.84], [1.266, 2.675, 8.268], [3.678, 4.028, 8.579], [6.469, 0.862, 6.882], [4.032, 6.208, 11.62], [5.237, 10.036, 12.429], [7.86, 3.037, 12.847], [7.447, 4.266, 8.142], [7.717, 10.283, 6.826], [4.834, 8.659, 7.591], [3.55, 8.438, 5.298], [6.875, 0.284, 9.854], [1.484, 5.181, 6.987], [7.299, 7.582, 7.576], [1.897, 3.112, 12.259], [7.815, 9.563, 9.303], [8.217, 3.596, 15.58], [5.354, 0.035, 5.957], [4.487, 8.599, 12.4], [2.321, 7.546, 5.92], [10.471, 10.478, 14.175], [2.599, 2.451, 19.001], [3.652, 4.396, 24.651], [6.098, 7.89, 24.699], [7.941, 0.972, 20.884], [6.417, 6.138, 22.887], [7.534, 0.89, 23.167], [5.458, 2.271, 19.206], [3.697, 6.135, 22.69], [0.37, 6.55, 20.221], [2.624, 9.571, 19.075], [8.951, 9.638, 22.69], [7.535, 4.389, 23.173], [8.905, 7.89, 24.648], [3.651, 0.891, 24.642], [2.286, 7.887, 23.168], [6.093, 0.885, 24.692], [7.01, 10.414, 15.437], [5.485, 10.247, 20.032], [4.545, 3.933, 17.009], [8.732, 9.634, 20.553], [6.604, 6.098, 18.407], [8.899, 0.892, 24.643], [8.389, 8.986, 15.845], [1.284, 7.985, 19.034], [10.199, 6.138, 24.276], [5.706, 10.157, 16.913], [2.286, 4.389, 23.173], [4.951, 9.636, 24.27], [6.416, 2.64, 22.884], [1.171, 9.638, 22.889], [5.913, 4.097, 18.295], [10.368, 1.712, 15.568], [6.096, 4.385, 24.702], [2.418, 7.855, 21.052], [8.945, 2.643, 22.69], [4.948, 6.136, 24.278], [2.283, 0.89, 23.171], [3.696, 2.646, 22.692], [6.755, 6.255, 20.404], [7.538, 7.888, 23.172], [3.827, 2.737, 20.499], [1.167, 6.137, 22.881], [0.375, 3.794, 17.276], [2.637, 6.575, 18.709], [7.685, 7.944, 21.076], [8.754, 2.9, 20.438], [8.903, 4.396, 24.648], [3.699, 9.636, 22.686], [1.166, 2.638, 22.881], [10.13, 1.865, 19.357], [4.937, 4.716, 20.003], [2.613, 4.295, 21.053], [7.417, 4.41, 21.059], [9.264, 2.779, 17.111], [8.827, 6.17, 19.481], [10.198, 9.637, 24.278], [3.383, 6.088, 20.455], [0.848, 7.886, 24.698], [0.842, 0.89, 24.7], [4.948, 2.638, 24.277], [4.984, 7.427, 20.52], [0.846, 4.386, 24.698], [7.927, 3.363, 18.6], [3.655, 7.889, 24.641], [1.383, 0.811, 19.36], [10.197, 2.639, 24.275], [3.941, 9.315, 20.612], [2.719, 0.893, 21.008], [6.477, 0.507, 18.47], [6.422, 9.637, 22.879], [8.945, 6.14, 22.69], [2.606, 3.651, 14.686], [3.006, 1.199, 15.926], [0.084, 8.606, 15.41], [4.238, 0.733, 12.737], [2.1, 9.632, 15.923], [1.393, 0.691, 17.344], [9.971, 6.742, 14.642], [4.328, 2.445, 13.863], [2.411, 3.26, 16.888], [7.886, 1.122, 17.067], [0.535, 6.637, 10.198], [7.063, 7.296, 12.383], [9.909, 5.742, 20.061], [0.127, 9.63, 19.966], [8.22, 7.626, 17.558], [8.601, 1.138, 14.36], [6.59, 6.881, 14.613], [6.821, 7.101, 13.495], [10.444, 7.907, 17.538], [9.895, 0.943, 14.7], [7.837, 9.388, 18.785], [2.212, 0.301, 16.356]]}, "structure_after_r2SCAN": {"cell_angstrom": [10.5, 10.5, 30.0], "elements": "Si Si O O Si O O Si O Si Si Si O O O O Si Si O O O O Si O O O O O Si O Si O O O O O Si O Si O Si O O O O O O O O O Si O Si Si Si Si O Si O O O O O Si Si O O O O O O Si O O O O O O Hf O O O O O Hf O O Hf O Hf O O Hf O O O Hf Hf O Hf Hf O O Hf O O O O Hf Hf O Hf Hf Hf O O O O Hf O O O O O O O Hf O Hf Hf O O Hf O O O O Hf Hf Hf O Hf O O O O Gd O O O O Gd Gd O O O C O Gd O O C O C O C", "tags": "1001111011100101110100101010010110101001110001111110100011100001001110101122122121122222211111211212222112122221212111122211111121222121212111221111111111111111111111", "positions_angstrom": [[8.56, 2.448, 11.407], [10.06, 7.42, 6.396], [2.42, 7.739, 7.535], [3.583, 8.081, 9.874], [10.236, 5.209, 13.525], [0.776, 3.355, 9.684], [6.245, 5.276, 10.399], [6.4, 3.985, 6.943], [7.746, 1.197, 10.817], [1.09, 2.48, 11.034], [8.095, 2.209, 14.291], [7.18, 6.887, 6.09], [9.618, 8.591, 7.448], [5.754, 10.071, 10.723], [2.889, 2.609, 8.459], [0.802, 9.387, 9.925], [1.77, 4.045, 13.537], [7.592, 4.835, 9.654], [6.654, 5.325, 6.0], [1.367, 5.684, 13.387], [2.307, 5.9, 5.739], [6.117, 7.909, 5.359], [4.912, 4.845, 11.255], [0.992, 3.598, 6.933], [4.08, 4.065, 10.111], [8.722, 7.001, 5.53], [2.021, 8.031, 11.95], [6.251, 1.048, 8.507], [8.091, 9.01, 7.813], [5.206, 3.987, 12.549], [3.432, 8.661, 8.385], [1.906, 1.118, 10.641], [9.602, 5.276, 12.044], [0.709, 1.144, 8.38], [8.359, 3.638, 10.385], [4.889, 4.062, 7.512], [9.709, 6.387, 10.869], [2.571, 5.163, 8.213], [4.986, 8.916, 5.984], [9.869, 7.857, 11.703], [1.589, 0.178, 9.343], [6.77, 1.398, 14.66], [0.806, 8.001, 5.492], [0.138, 6.085, 7.157], [6.625, 2.439, 6.362], [6.7, 9.49, 13.258], [10.126, 2.076, 11.614], [10.867, 3.872, 19.75], [10.674, 3.698, 13.925], [8.573, 6.135, 9.775], [3.577, 7.68, 11.444], [2.778, 10.134, 8.378], [0.792, 8.109, 10.878], [1.266, 2.675, 8.268], [3.678, 4.028, 8.579], [6.469, 0.862, 6.882], [4.003, 6.153, 11.625], [5.418, 9.906, 12.332], [8.006, 2.955, 12.869], [7.447, 4.266, 8.142], [7.717, 10.283, 6.826], [4.834, 8.659, 7.591], [3.55, 8.438, 5.298], [6.88, 0.253, 9.826], [1.484, 5.181, 6.987], [7.299, 7.582, 7.576], [1.984, 3.276, 12.134], [7.872, 9.569, 9.297], [8.553, 3.041, 15.597], [5.354, 0.035, 5.957], [4.482, 8.576, 12.379], [2.321, 7.546, 5.92], [10.807, 10.096, 13.338], [3.392, 1.722, 18.304], [4.518, 3.608, 23.898], [6.963, 7.102, 23.945], [8.796, 0.17, 20.134], [7.283, 5.35, 22.133], [8.4, 0.102, 22.413], [6.254, 1.598, 18.342], [4.562, 5.347, 21.937], [1.068, 5.948, 19.459], [3.429, 8.783, 18.253], [9.817, 8.85, 21.936], [8.4, 3.601, 22.419], [9.771, 7.102, 23.894], [4.517, 0.103, 23.888], [3.151, 7.099, 22.415], [6.958, 0.098, 23.938], [7.637, 9.885, 14.94], [6.213, 9.711, 19.523], [5.358, 3.446, 16.153], [9.59, 8.814, 19.817], [7.446, 5.289, 17.614], [9.764, 0.104, 23.89], [9.228, 8.643, 15.145], [2.08, 7.206, 18.239], [11.065, 5.35, 23.522], [6.497, 9.412, 16.477], [3.151, 3.601, 22.419], [5.816, 8.848, 23.517], [7.282, 1.852, 22.131], [2.037, 8.851, 22.135], [6.878, 3.338, 17.338], [10.913, 1.248, 14.842], [6.962, 3.597, 23.949], [3.283, 7.057, 20.271], [9.81, 1.855, 21.937], [5.814, 5.348, 23.525], [3.148, 0.102, 22.418], [4.561, 1.858, 21.939], [7.6, 5.464, 19.589], [8.403, 7.1, 22.419], [4.723, 1.944, 19.718], [2.032, 5.349, 22.128], [0.952, 3.348, 16.799], [3.298, 5.534, 17.974], [8.53, 7.137, 20.344], [9.635, 2.177, 19.826], [9.769, 3.608, 23.895], [4.564, 8.848, 21.933], [2.031, 1.85, 22.128], [10.984, 1.182, 18.687], [5.813, 3.966, 19.158], [3.531, 3.522, 20.308], [8.271, 3.674, 20.37], [10.145, 1.974, 16.703], [9.596, 5.402, 18.684], [11.064, 8.849, 23.524], [4.297, 5.308, 19.72], [1.713, 7.098, 23.945], [1.707, 0.102, 23.946], [5.813, 1.85, 23.524], [5.826, 6.705, 19.688], [1.712, 3.598, 23.945], [8.775, 2.557, 18.106], [4.52, 7.101, 23.887], [2.196, 0.045, 18.62], [11.062, 1.851, 23.522], [4.734, 8.572, 19.852], [3.537, 0.086, 20.259], [7.34, -0.204, 17.961], [7.287, 8.849, 22.125], [9.81, 5.352, 21.936], [2.928, 3.787, 14.583], [3.255, 1.217, 15.471], [0.769, 8.089, 14.387], [4.672, 0.721, 12.814], [2.559, 9.62, 14.806], [1.767, 0.066, 16.706], [9.635, 6.163, 14.601], [4.786, 2.434, 14.002], [3.119, 3.508, 16.833], [8.637, 0.466, 16.538], [0.647, 6.656, 10.109], [7.093, 6.581, 12.774], [10.673, 5.053, 19.314], [0.974, 8.853, 19.186], [9.051, 6.905, 16.624], [9.014, 0.812, 13.818], [6.868, 6.803, 15.107], [6.992, 6.705, 13.931], [11.406, 7.312, 16.638], [10.33, 0.54, 13.982], [8.65, 8.635, 18.121], [2.579, 0.133, 15.597]]}, "run_times": ["melt and quench of 2 cells with the learned potential PET-MAD, 64 runs (166 atoms): 3,452 to 7,091 s each on 4 vCPUs (AMD EPYC).", "r²SCAN relaxation in VASP, 126 runs (166 atoms): 1,033 to 8,499 s each on 16 vCPUs (AMD EPYC, Intel Xeon).", "HSE06 single point in VASP, 4 runs (166 atoms): 1,476 to 3,916 s each on 16 vCPUs (AMD EPYC)."]}